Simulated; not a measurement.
{"formula": "Be3N2", "space_group": "Ia-3", "property": "Seebeck coefficient against doping and temperature", "of": {"carriers": "electrons"}, "method": {"name": "Boltzmann equation at a constant relaxation time, on HSE06's bands with spin–orbit coupling, as our own script fitted them to its levels and r²SCAN's", "program": "The DFT code and BoltzTraP2 26.3.1", "known_error": "In our only tests with gaps over 1 eV in r²SCAN, on three oxides and TiCoSb, whose gaps reach 2.2 eV, it fell short of all 14 measured coefficients, typically by a third."}, "notes": ["BoltzTraP2 interpolated the bands from 164 k-points that symmetry leaves distinct, and misses further points near the edges by about 1 meV.", "Each mass is that of one parabolic band with as many electrons and the same conductivity or Seebeck coefficient.", "While one sign of carrier conducts, the coefficient depends on how the relaxation time changes with energy, and not on its length. The second set of values has scattering in proportion to the density of states, which in doped crystals missed measurements by more, nearly always falling short, and sometimes had the wrong sign.", "Doping only moves the Fermi level in the static crystal's bands, which is crude at 10²¹ per cm³. Phonon drag and polarons are left out, and whether the crystal can be so doped or so heated isn't calculated.", "The remaining notes are on the crystal's structure and ground state.", "The gap in r²SCAN is typically 20 to 30% too narrow, by our tests."], "caution": "Some of these results are doubtful; see the notes after them.", "structure": {"cell": {"a": 8.114}, "sites": [["Be", "48e", 0.1043, 0.1361, 0.6302], ["N", "8a", 0, 0, 0], ["N", "24d", 0.271, 0, 0.25]], "relaxed_in": "r²SCAN", "starting_structure": "a measured one from the Crystallography Open Database"}, "values": {"net_doping_per_cm3": [1e+18, 1e+19, 1e+20, 1e+21], "seebeck_coefficient_microvolt_per_K": {"300 K": [-424, -232, -80, null], "600 K": [-518, -322, -146, null], "900 K": [-578, -381, -196, null]}, "seebeck_coefficient_with_scattering_by_density_of_states_microvolt_per_K": {"300 K": [-375, -188, -52, null], "600 K": [-465, -270, -99, null], "900 K": [-518, -322, -140, null]}, "conductivity_over_relaxation_time_1e18_per_ohm_m_s": {"300 K": [0.076, 0.76, 7.5, null], "600 K": [0.075, 0.75, 7.4, null], "900 K": [0.074, 0.74, 7.3, null]}, "fermi_level_above_the_conduction_band_bottom_eV": {"300 K": [-0.06, 0.0, 0.13, null], "600 K": [-0.18, -0.06, 0.11, null], "900 K": [-0.32, -0.14, 0.08, null]}, "conductivity_mass_in_electron_masses": {"300 K": [0.37, 0.37, 0.38, null], "600 K": [0.38, 0.38, 0.38, null], "900 K": [0.38, 0.38, 0.39, null]}, "seebeck_mass_in_electron_masses": {"300 K": [0.58, 0.59, 0.6, null], "600 K": [0.6, 0.61, 0.63, null], "900 K": [0.64, 0.64, 0.67, null]}, "highest_power_factor_over_relaxation_time_1e10_W_per_m_K2_s": {"300 K": 5.2, "600 K": 17, "900 K": 35}, "doping_at_that_power_factor_per_cm3": {"300 K": 4e+19, "600 K": 4e+20, "900 K": 5e+20}, "seebeck_coefficient_at_that_power_factor_microvolt_per_K": {"300 K": -129, "600 K": -77, "900 K": -101}, "with_a_coefficient_of_at_least_100_microvolt_per_K": {"highest_power_factor_over_relaxation_time_1e10_W_per_m_K2_s": {"600 K": 17}, "doping_at_that_power_factor_per_cm3": {"600 K": 2e+20}, "seebeck_coefficient_at_that_power_factor_microvolt_per_K": {"600 K": -100}}, "gap_of_these_bands_eV": 4.56}, "ground_state": {"method": "r²SCAN", "program": "dft", "energy_above_hull_meV_per_atom": 0, "magnetic_order": "none"}, "notes_on_the_results": {"notes": ["The bands are r²SCAN's, corrected by a fit to HSE06's own levels at 34 k-points. Near the edges the fit misses a point that is left out of it by about 1 meV, on average.", "The bands have a gap of 4.56 eV, against a gap of 3.98 eV in r²SCAN with spin–orbit coupling.", "Within 0.3 eV of their bottom, the conduction bands have minima at Γ (one valley, shared by 2 bands) and at Γ (one valley, 0.22 eV higher).", "A null Seebeck coefficient at one doping is where the Fermi level would lie over 0.5 eV beyond the gap, which wasn't calculated.", "The highest power factor is sought among the dopings of 10¹⁷ to 10²¹ per cm³ that give the coefficient the carriers' own sign, and leave the Fermi level within 0.5 eV of the gap. At 600 K its coefficient is under 100 μV/K in size, so the carriers' own conduction of heat would leave a poor thermoelectric."]}, "run_times": {"this_property": ["r²SCAN+SOC single point with band energies, 5 runs (40 atoms, 32 k-points): from 10 s (bands at 4 k-points) to 39 s (bands at 63 k-points) on 16 vCPUs (AMD EPYC), summing to 1.8 min.", "Gaussian-process model of a hybrid's correction to the bands, 3 runs: 1 s each on 4 vCPUs (AMD EPYC), summing to 3 s.", "HSE06+SOC single point with band energies, 3 runs (40 atoms, 3×3×3 k-mesh, light settings): from 75 s (bands at 9 k-points) to 2.2 min (bands at 12 k-points) on 16 vCPUs (AMD EPYC), summing to 5.0 min.", "BoltzTraP2, band interpolation and Boltzmann transport (40 atoms, 11 bands, 164 irreducible k-points): 4 s on 4 vCPUs (AMD EPYC).", "BoltzTraP2, band interpolation and search for valleys (40 atoms, 11 bands, 164 irreducible k-points): 2 s on 4 vCPUs (AMD EPYC).", "Together these used 1.8 vCPU-hours."]}}